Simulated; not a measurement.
{"formula": "Rb2HgNpBr6", "space_group": "R3", "property": "relaxed structure and formation energy", "method": {"name": "r²SCAN+U (U = 1 eV on Np)", "program": "dft", "known_error": "On 18 oxides and halides of Np and Pu in our tests, each left out of the fit of its elements' energies, it missed measured formation enthalpies by 0.04 eV per atom on average, but, partly against estimated enthalpies, it put some halides 0.05 to 0.27 too low."}, "notes": ["A learned potential took the relaxation's first steps, and DFT finished it. No distortion of lower symmetry was looked for, except any that an order of spins or orbitals brings, so the crystal may be unstable against one.", "The values with spin–orbit coupling rest on a further run, with no atom moved and the spins started along c. All the others leave it out.", "The hull is built from a list of measured and predicted phases of these elements, in the same method. Most of those were relaxed by a learned potential and then loosely by DFT, which in a few left the potential's cell as it was.", "The energies of the metals with a U, and of O₂, F₂ and Cl₂, each have a shift that is fitted to measured formation enthalpies.", "In our tests on halides, partly against estimated enthalpies, the method favoured trivalent Np too much, by up to 0.25 eV per atom, which bears on the energy above the hull.", "A label such as Rb1 counts that element's sites, in the structure's order.", "The formation energy is relative to bcc Rb, solid Hg, Np's fitted energy and solid Br₂.", "Our list of phases has no other structure of this formula, so none was compared.", "The moments on neptunium are the spins alone, without the orbital moment, which opposes the spin and is usually as large or larger. The real moments on neptunium, and their order, may be quite different, or they may vanish.", "Neptunium has no stable isotope, so this crystal is radioactive.", "The formation energy isn't corrected for spin–orbit coupling.", "In our tests on NpO₂ and PuO₂, the gap in r²SCAN+U was 0.9 to 1.4 eV too narrow (against the measured gaps in McCleskey et al., J. Appl. Phys. 113, 013515, 2013).", "r²SCAN+U can choose the wrong magnetic order, or give one to a crystal that really has none."], "caution": "Some of these results are doubtful; see the notes after them.", "structure": {"cell": {"a": 8.439, "c": 22.068}, "sites": [["Rb", "3a", 0, 0, 0], ["Rb", "3a", 0, 0, 0.4742], ["Hg", "3a", 0, 0, 0.1785], ["Np", "3a", 0, 0, 0.6741], ["Br", "9b", -0.0005, 0.7346, 0.5995], ["Br", "9b", 0.0122, 0.2768, 0.7458]], "relaxed_in": "r²SCAN+U (U = 1 eV on Np)", "before_relaxation": {"source": "a calculated one from the Alexandria database", "space_group": "R3", "cell": {"a": 8.491, "c": 22.691}, "sites": [["Rb", "3a", 0, 0, 0], ["Rb", "3a", 0, 0, 0.4762], ["Hg", "3a", 0, 0, 0.1797], ["Np", "3a", 0, 0, 0.6737], ["Br", "9b", 0.0022, 0.7379, 0.6006], ["Br", "9b", 0.0069, 0.2736, 0.7435]]}}, "values": {"formation_energy_eV_per_atom": -1.614, "energy_above_hull_meV_per_atom": 120, "band_gap_eV": 1.4, "gap_is_direct": false, "least_direct_gap_eV": 1.46, "density_g_per_cm3": 3.98, "volume_Å3_per_atom": 45.37, "magnetic_order": "ferromagnetic", "kind_of_order_is_decided_in_this_method": false, "net_moment_μB_per_formula_unit": 3.0, "band_gap_with_spin_orbit_eV": 1.35, "dimensions_of_bonding": 3, "is_polar": true, "nearest_neighbours_Å": {"Np–Br": 2.78, "Rb–Br": 3.46, "Hg–Br": 3.69}, "neighbours": {"Rb1": "6 Br (3 at 3.48 and 3 at 3.51 Å) and 1 Hg at 3.94 Å", "Rb2": "6 Br (3 at 3.46 and 3 at 3.56 Å) [RbBr₆ octahedron, angles 66 to 106°]", "Hg": "6 Br (3 at 3.69 and 3 at 3.75 Å) and 1 Rb at 3.94 Å [HgBr₆ octahedron, angles 88 to 95°]", "Np": "6 Br at 2.78 Å [NpBr₆ octahedron]", "Br1": "1 Np at 2.78 Å, 2 Rb at 3.48 and 3.56 Å and 1 Hg at 3.69 Å", "Br2": "1 Np at 2.78 Å, 2 Rb at 3.46 and 3.51 Å and 1 Hg at 3.75 Å"}, "lowest_mixture_of_other_formulas": [{"formula": "Rb2NpBr5", "space_group": "Pnma", "share_of_atoms": 0.8, "formation_energy_eV_per_atom": -2.038, "structure_is_by_analogy": true}, {"formula": "HgBr", "space_group": "I4/mmm", "share_of_atoms": 0.2, "formation_energy_eV_per_atom": -0.517, "structure_is_from": "the Materials Project"}], "energy_above_that_mixture_meV_per_atom": 120}, "notes_on_the_results": {"notes": ["Another state ties with parallel spins, which are shown by convention.", "Through its 6 Br, Hg shares corners with 6 Np. Through its 6 Br, Np shares corners with 6 Hg. That count leaves out Rb.", "The magnetic order is undecided, since the lowest states are too close to rank with confidence. The spins lie 8.4 Å or more apart and hardly couple, so they would be paramagnetic at all but the lowest temperatures.", "Occupations of the f shells' natural orbitals, out of 1 for each spin, with U = 1 eV on Np: Np, majority 1.00 × 3, 0.17 × 3, 0.00 and minority 0.09 × 3, 0.03 × 3, 0.00. These 5f orbitals are found without spin–orbit coupling, which would mix them, so the real states are combinations of them.", "The electrons with a U may settle in several states, and this is the lowest that a search found in this cell.", "The band gap is indirect, from the zone-boundary point k = (0, 0, 1.5) to the zone-boundary point k = (0, 0.5, 1). Both edges of the gap belong to the majority spin. The least direct gap within one spin lies at the zone-boundary point k = (0, 0, 1.5). Here k is in the reciprocal axes of the conventional cell."]}, "run_times": {"relaxation_and_ground_state": ["The learned potential PET-OMat, first guess at the structure, which DFT may not use (10 atoms): 9 s on 4 vCPUs (AMD EPYC).", "r²SCAN+U single point, 7 runs (spin-polarised): from 31 s (10 atoms, 16 k-points, light settings) to 2.4 min (10 atoms, 25 k-points) on 4 vCPUs (Intel Xeon), summing to 8.5 min.", "r²SCAN+U single point, 2 runs (20 atoms, 16 k-points, spin-polarised, light settings): 22 to 54 s each on 16 vCPUs.", "r²SCAN+U search for the lowest filling of the orbitals, 2 runs (10 atoms, 9 k-points, spin-polarised, light settings): 33 to 36 s each on 4 vCPUs (Intel Xeon).", "r²SCAN+U relaxation, 4 runs (spin-polarised): from 92 s (10 atoms, 98 k-points, 2 steps) to 6.1 min (20 atoms, 64 k-points, 2 steps) on 16 vCPUs (Intel Xeon), summing to 13 min.", "r²SCAN+U relaxation (20 atoms, 60 k-points, spin-polarised, 2 steps): 6.3 min on 32 vCPUs (Intel Xeon).", "r²SCAN+U single point with band energies, 3 runs (10 atoms, 128 k-points, spin-polarised): from 52 s (bands at 7 k-points) to 76 s (bands at 55 k-points) on 16 vCPUs (Intel Xeon), summing to 3.1 min.", "r²SCAN+U single point with band energies (10 atoms, 16 k-points, bands at 13 k-points, spin-polarised): 96 s on 4 vCPUs (Intel Xeon).", "r²SCAN+U+SOC single point with band energies (10 atoms, 16 k-points, bands at 13 k-points): 53 s on 16 vCPUs (AMD EPYC).", "Together these used 8.9 vCPU-hours."]}}